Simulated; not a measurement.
{"formula": "ScPtBi", "space_group": "F-43m", "property": "Seebeck coefficient against doping and temperature", "of": {"carriers": "electrons"}, "method": {"name": "Boltzmann equation at a constant relaxation time, on HSE06's bands with spin–orbit coupling, as our own script fitted them to its levels and r²SCAN's", "program": "The DFT code and BoltzTraP2 26.3.1", "known_error": "In our tests on five undoped semimetals at 300 K, it had the wrong sign in two, and missed the measured coefficients by 8 to 79 μV/K, while it gave another, Fe₂VAl, a false gap of about 1 eV. In later tests with the DFT code on ScAs and WSi₂, whose bands overlap by over 1 eV, it had the right signs, and missed their small coefficients by up to 7 μV/K. In our tests on 16 doped crystals with gaps under 1 eV in r²SCAN, it missed 66 measured coefficients by 20 μV/K in the median, and nine in ten by under 70."}, "notes": ["BoltzTraP2 interpolated the bands from 87 k-points that symmetry leaves distinct, and misses further points near the edges by about 2 meV.", "Each mass is that of one parabolic band with as many electrons and the same conductivity or Seebeck coefficient. Those are of the electrons alone, and count the undoped crystal's own among them.", "While one sign of carrier conducts, the coefficient depends on how the relaxation time changes with energy, and not on its length. The second set of values has scattering in proportion to the density of states, which in doped crystals missed measurements by more, nearly always falling short, and sometimes had the wrong sign.", "Doping only moves the Fermi level in the static crystal's bands, which is crude at 10²¹ per cm³. Phonon drag and polarons are left out, and whether the crystal can be so doped or so heated isn't calculated."], "caution": "Some of these results are doubtful; see the notes after them.", "structure": {"cell": {"a": 6.487}, "sites": [["Sc", "4a", 0, 0, 0], ["Pt", "4c", 0.25, 0.25, 0.25], ["Bi", "4b", 0.5, 0.5, 0.5]], "relaxed_in": "r²SCAN", "starting_structure": "a calculated one, made by putting other elements into a structure from the Materials Project or the Crystallography Open Database and relaxing it with the learned potential PET-OMat"}, "values": {"net_doping_per_cm3": [1e+18, 1e+19, 1e+20, 1e+21], "seebeck_coefficient_microvolt_per_K": {"300 K": [-18, -106, -54, null], "600 K": [2, -54, -105, null], "900 K": [3, -25, -139, null]}, "seebeck_coefficient_with_scattering_by_density_of_states_microvolt_per_K": {"300 K": [-54, -55, -11, null], "600 K": [-29, -42, -28, null], "900 K": [-11, -19, -37, null]}, "conductivity_over_relaxation_time_1e18_per_ohm_m_s": {"300 K": [0.73, 1.2, 7.4, null], "600 K": [2.0, 2.2, 7.1, null], "900 K": [3.9, 3.9, 7.1, null]}, "undoped_seebeck_coefficient_microvolt_per_K": {"300 K": 4, "600 K": 8, "900 K": 6}, "undoped_seebeck_coefficient_with_scattering_by_density_of_states_microvolt_per_K": {"300 K": -49, "600 K": -27, "900 K": -10}, "undoped_conductivity_over_relaxation_time_1e18_per_ohm_m_s": {"300 K": 0.72, "600 K": 2.1, "900 K": 3.9}, "undoped_carriers_of_each_sign_per_cm3": {"300 K": 3.4e+18, "600 K": 1.2e+19, "900 K": 2.7e+19}, "fermi_level_above_the_conduction_band_bottom_eV": {"300 K": [0.02, 0.06, 0.23, null], "600 K": [0.03, 0.05, 0.21, null], "900 K": [0.03, 0.05, 0.18, null]}, "conductivity_mass_in_electron_masses": {"300 K": [0.24, 0.26, 0.38, null], "600 K": [0.31, 0.32, 0.4, null], "900 K": [0.38, 0.38, 0.43, null]}, "seebeck_mass_in_electron_masses": {"300 K": [0.23, 0.25, 0.39, null], "600 K": [0.31, 0.31, 0.43, null], "900 K": [0.42, 0.42, 0.53, null]}, "highest_power_factor_over_relaxation_time_1e10_W_per_m_K2_s": {"300 K": 3.6, "600 K": 25, "900 K": 63}, "doping_at_that_power_factor_per_cm3": {"300 K": 6e+20, "600 K": 7e+20, "900 K": 9e+20}, "seebeck_coefficient_at_that_power_factor_microvolt_per_K": {"300 K": -34, "600 K": -84, "900 K": -123}, "with_a_coefficient_of_at_least_100_microvolt_per_K": {"highest_power_factor_over_relaxation_time_1e10_W_per_m_K2_s": {"300 K": 1.9, "600 K": 8.3}, "doping_at_that_power_factor_per_cm3": {"300 K": 2e+19, "600 K": 1e+20}, "seebeck_coefficient_at_that_power_factor_microvolt_per_K": {"300 K": -100, "600 K": -100}}, "gap_of_these_bands_eV": 0.0}, "ground_state": {"method": "r²SCAN", "program": "dft", "energy_above_hull_meV_per_atom": 0, "magnetic_order": "none"}, "notes_on_the_results": {"notes": ["The bands are r²SCAN's, corrected by a fit to HSE06's own levels at 58 k-points. Near the edges the fit misses a point that is left out of it by about 2 meV, on average.", "The bands have next to no gap or overlap, against next to no gap or overlap in r²SCAN with spin–orbit coupling. A narrow gap or an overlap can change much with the method, and these results with it.", "Within 0.3 eV of their bottom, the conduction bands have minima at Γ (one valley).", "If the real crystal has a gap, even HSE06 may leave it too narrow or closed, since the structure was relaxed without one, which can move the bonds that set it.", "The undoped crystal's own electrons and holes change the coefficient by 10 μV/K or more up to 10¹⁹ per cm³ at 300 K, up to 10¹⁹ at 600 K and up to 10²⁰ at 900 K, and the second set's often at heavier doping and lower temperature too. Those values, of which some even have their sign reversed, hang on the gap, and on giving electrons and holes the same relaxation time.", "The undoped values hang on the gap, and the coefficient above all on the assumption that electrons and holes have the same relaxation time. At 300, 600 and 900 K the two sets disagree even in its sign, so the bands alone don't settle it.", "A null Seebeck coefficient at one doping is where the Fermi level would lie over 0.5 eV beyond the gap, which wasn't calculated.", "The highest power factor is sought among the dopings of 10¹⁷ to 10²¹ per cm³ that give the coefficient the carriers' own sign, and leave the Fermi level within 0.5 eV of the gap. At 300, 600 and 900 K it is still rising at one of those limits. At 300 and 600 K its coefficient is under 100 μV/K in size, so the carriers' own conduction of heat would leave a poor thermoelectric.", "The remaining notes are on the crystal's structure and ground state.", "The ground state's bands, in r²SCAN, touch or overlap only slightly, and that functional can close a real gap."]}, "run_times": {"this_property": ["r²SCAN+SOC single point with band energies, 6 runs (3 atoms, 9×9×9 k-mesh): from 9 s (bands at 33 k-points) to 18 s (bands at 29 k-points) on 4 vCPUs (Intel Xeon), summing to 85 s.", "Gaussian-process model of a hybrid's correction to the bands, 3 runs: 1 to 2 s each on 4 vCPUs (AMD EPYC), summing to 5 s.", "HSE06+SOC single point with band energies, 2 runs (3 atoms, 5×5×5 k-mesh, light settings): 2.5 min (bands at 20 k-points) and 6.2 min (bands at 28 k-points) on 16 vCPUs (Intel Xeon).", "BoltzTraP2, band interpolation and Boltzmann transport (3 atoms, 8 bands, 87 irreducible k-points): 15 s on 4 vCPUs (AMD EPYC).", "BoltzTraP2, band interpolation and search for valleys (3 atoms, 8 bands, 87 irreducible k-points): 13 s on 4 vCPUs (AMD EPYC).", "Together these used 2.5 vCPU-hours."]}}